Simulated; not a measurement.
{"what": "The least recoil energy that knocks AlCl off a surface, as in sputtering and in the ion step of plasma atomic layer etching", "surface": "AlN(0001), with NH₂ on three in four of the top Al atoms and NH₃ on the rest, then modified (NH₂ replaced by Cl: 1 in the cell, or 1.0 per nm²)", "kick": "It's given to the group AlCl, led by its Al, along the outward normal. All its atoms get the same velocity, whereas a real collision usually hits one. Of a recoil of the Al alone, only 43% would be the motion of the group as a whole, so its threshold could be quite different.", "series": "Other records change the material, its ending, the modifier, its coverage, the kicked atoms or the angle.", "method": "Born–Oppenheimer molecular dynamics in plane-wave PAW DFT, with r²SCAN in VASP, a cutoff of 400 eV and no dipole correction. It has Γ alone, Gaussian smearing of 0.08 eV, whose free energy it follows, and the PAW files Al, Cl, H and N.", "search": "The kicked atoms are given one common velocity, and the rest start still, at 0 K. Velocity Verlet moves them on VASP's forces, with no thermostat and a time step that keeps each move under about 0.1 Å. As bonds stretch, the electrons are solved again from spin-polarised starts, and a lower state is taken. A trial near the threshold then goes back to about where that state became the lower. The energy that it still gains is added to the outward motion of the kicked atoms and their ligands. A trial ends once the leading atom has turned back, or has come clear, with whatever it carries, by 2.5 Å more than the covalent radii's sum and at least 4 Å, or by 0.8 Å less once it's over the whole slab and pulled by under 0.2 eV/Å. One that does neither in 1.6 ps or 700 steps, or that nears the slab's next image, counts as not leaving. One that is clear counts as leaving if it has energy to spare. That is its kinetic energy along the normal, less the binding that remains and the numerical drift of the total energy, of which a hot molecule, or one with atoms that weren't kicked, is charged only its rise's share. The binding comes from the slab and the fragment calculated apart, each neutral and as it stands. Kicks are tried until one that takes it off and one that doesn't lie within 6%. That assumes that a stronger kick never does less, which can fail where the atom runs into others or can take them with it. Where that seemed likely, a weaker kick was tried too.", "limits": "This is one site and one direction, and counts only the first flight. What leaves is taken to be neutral, and the electrons stay in their lowest state that was found. Their total spin is free to change, which a real flight may be too quick for, and would then cost more. There are no vibrations, which would spread the threshold, and no spin–orbit coupling, which would lower it for a heavy open-shell atom. It isn't the ion energy at which sputtering begins, since an ion passes on only part of its energy, and that has to be turned outwards.", "check_against_measurements": "Three thresholds in r²SCAN were checked against electron-beam damage. A threshold's largest part is the energy to free an atom, which was checked by 24 elements' cohesive energies, without zero-point or spin–orbit terms. In r²SCAN those are a mean of 0.36 eV (6%) off, and the differences between elements 0.51 eV (25%), of which 94% have the right sign. The three thresholds meet the marks that were set beforehand, and those differences miss theirs, of 20%. Neither check has a surface of this sort, so it's unchecked.", "slab": "Al₄₈ClH₃₄N₅₉, over 100 Å². The slab was cut from the bulk crystal, with 4 bilayers, and H on three in four of the back's N atoms, which fills its bands. The lowest 2 bilayers and those H are held. The best arrangements from annealing with the learned potential PET-MAD-S were at most 0.01 eV lower in DFT. Of the surface before its modification: The slab is undoped, so the field of the crystal's spontaneous polarisation isn't screened by carriers. Its lowest empty level lies at its back, which narrows its gap and can take an adsorbate's electron. The modified layer is the lowest, in r²SCAN+rVV10 in our DFT code, of those that learned potentials proposed after 4,404 trial structures. A plasma leaves a layer that is less ordered, and often thicker. Its lattice is r²SCAN+rVV10's, from our DFT code. Its free atoms were relaxed in r²SCAN in VASP, to a largest force of 0.02 eV/Å.", "threshold_in_r²SCAN": {"eV": 22.4, "between_eV": [21.8, 23.03], "found": "as the middle of those two kicks, to within 2.7%", "the_Al_leaves_just_above_it_as": "Al"}, "doubts": ["Some of these results are doubtful; see the notes after them."], "the_kicked_atoms": {"about": "In r²SCAN, before the kick. Bonds are judged by distance, up to 1.25 times the covalent radii's sum, but none is counted between a compound's cations, and only one for an H on a non-metal. Bader's charges scatter by about 0.1 e between like atoms.", "kicked_mass_Da": 62.4, "depth_of_the_Al_under_the_highest_atom_Å": 2.47, "bonds_to_the_rest_Å": {"Al–N": [1.87, 1.87, 1.87]}, "bonds_within_the_group_Å": {"Al–Cl": [2.25]}, "Bader_charges_e": {"the_kicked_Al": 2.39, "the_whole_group": 1.58, "mean_of_the_atoms_that_hold_it": {"N": -2.39}}, "the_slab's_gap_on_these_k_points_eV": 3.08}, "frozen_removal_energy": {"about": "The energy to take the kicked atoms far away with every atom frozen, theirs and the slab's, as single points on the r²SCAN structure. The slab and the free atoms are each neutral, and each the lowest that a few starting spins led to. The other methods start from r²SCAN's electronic states, and only rVV10 has long-range dispersion. Nothing relaxes, so it's more than a desorption energy.", "eV": {"r²SCAN": 9.75, "r²SCAN+rVV10": 10.13, "PBEsol": 9.69, "RPBE": 7.95, "HSE06": 9.59}, "the_methods": "agree that it costs energy", "spread_eV": 2.18, "spread_%_of_r²SCAN's": 22.3, "moments_in_r²SCAN_μB": {"free AlCl": 0, "the slab that is left": 2.0}}, "trials_in_r²SCAN": [{"kick_eV": 13.95, "outcome": "the Al turned back", "kicked_atoms_that_tore_off_the_Al": ["Cl"], "after_fs": 69, "steps_calculated": 47, "highest_rise_of_the_group's_centre_Å": 2.25, "gained_by_changes_of_spin_state_eV": 0.01, "drift_of_the_total_energy_%_of_the_kick": 0.9}, {"kick_eV": 17.44, "outcome": "the Al turned back", "kicked_atoms_that_tore_off_the_Al": ["Cl"], "others_that_flew_clear_and_were_taken_out": ["Cl, with 3.82 eV along the normal"], "after_fs": 72, "steps_calculated": 53, "highest_rise_of_the_group's_centre_Å": 2.76, "gained_by_changes_of_spin_state_eV": 0.02, "drift_of_the_total_energy_%_of_the_kick": 0.6}, {"kick_eV": 21.8, "outcome": "the Al turned back", "kicked_atoms_that_tore_off_the_Al": ["Cl"], "others_that_flew_clear_and_were_taken_out": ["Cl, with 5.47 eV along the normal"], "after_fs": 128, "steps_calculated": 96, "highest_rise_of_the_group's_centre_Å": 4.05, "gained_by_changes_of_spin_state_eV": 0.02, "drift_of_the_total_energy_%_of_the_kick": 0.3}, {"kick_eV": 23.03, "outcome": "Al leaves", "kicked_atoms_that_tore_off_the_Al": ["Cl"], "others_that_flew_clear_and_were_taken_out": ["Cl, with 5.09 eV along the normal"], "after_fs": 147, "steps_calculated": 110, "highest_rise_of_the_group's_centre_Å": 5.5, "kinetic_energy_along_the_normal_eV": 0.51, "binding_that_remains_eV": 0.21, "spare_eV": 0.35, "gained_by_changes_of_spin_state_eV": 0.01, "drift_of_the_total_energy_%_of_the_kick": -0.2}, {"kick_eV": 24.32, "outcome": "AlCl leaves, and is so stretched that it may come apart", "kicked_atoms_that_tore_off_the_Al": ["Cl"], "after_fs": 121, "steps_calculated": 94, "highest_rise_of_the_group's_centre_Å": 7.02, "kinetic_energy_along_the_normal_eV": 7.93, "binding_that_remains_eV": 0.17, "spare_eV": 7.58, "gained_by_changes_of_spin_state_eV": 0.01, "drift_of_the_total_energy_%_of_the_kick": 0.9}, {"kick_eV": 27.14, "outcome": "AlCl leaves", "after_fs": 81, "steps_calculated": 77, "highest_rise_of_the_group's_centre_Å": 5.61, "kinetic_energy_along_the_normal_eV": 12.54, "binding_that_remains_eV": 0.28, "spare_eV": 12.09, "gained_by_changes_of_spin_state_eV": 0.04, "drift_of_the_total_energy_%_of_the_kick": 0.8}, {"kick_eV": 33.79, "outcome": "AlCl leaves", "after_fs": 60, "steps_calculated": 63, "highest_rise_of_the_group's_centre_Å": 5.06, "kinetic_energy_along_the_normal_eV": 19.84, "binding_that_remains_eV": 0.2, "spare_eV": 19.63, "gained_by_changes_of_spin_state_eV": 0.02, "drift_of_the_total_energy_%_of_the_kick": 0.0}], "the_slowest_flight_that_left": {"about": "In r²SCAN, after the kick of 23.03 eV. The rise, the kinetic energy and the pull are along the normal, for the centre of mass of the kicked atoms with any ligands that hung on them, less any that have broken away. Their moment is that within the PAW spheres, which hold only part of it.", "columns": ["fs", "rise_Å", "kinetic_energy_eV", "the_cell's_potential_energy_eV", "pull_back_eV_per_Å", "moment_μB"], "rows": [[6.42, 0.54, 21.47, 1.51, 5.43, 0.0], [12.95, 1.05, 18.1, 4.37, 7.29, 0.0], [19.72, 1.53, 14.6, 7.28, 7.12, 0.0], [28.14, 2.06, 11.17, 10.42, 5.34, 0.02], [37.22, 2.56, 9.33, 11.77, 2.38, 0.37], [46.89, 3.07, 8.54, 11.94, 0.9, 0.17], [55.59, 3.51, 8.21, 12.53, 0.68, 0.11], [66.07, 4.03, 7.83, 12.17, 0.79, 0.13], [76.57, 4.54, 7.38, 13.4, 1.0, 0.18], [123.07, 5.01, 0.72, 14.43, 0.85, 0.08]], "hardest_pull_eV_per_Å": 7.36, "at_a_rise_of_Å": 1.21, "as_Al_comes_clear": {"angle_from_the_normal_deg": 36, "kinetic_energy_of_its_sideways_motion_eV": 0.27, "kinetic_energy_of_the_slab_eV": 1.79, "largest_move_of_an_atom_of_the_slab_Å": 0.69}}, "tests_of_the_method": {"The frozen removal energy in r²SCAN on a shifted 2×2 mesh": {"eV": 9.83, "difference_eV": 0.07, "difference_%": 0.8}}, "structure": {"about": "In Å, with atoms counted from 0.", "cell": [[10.752, 0.0, 0.0], [-5.376, 9.311, 0.0], [0.0, 0.0, 25.5]], "symbols": ["N", "N", "N", "N", "N", "N", "N", "N", "N", "N", "N", "N", "Al", "Al", "Al", "Al", "Al", "Al", "Al", "Al", "Al", "Al", "Al", "Al", "N", "N", "N", "N", "N", "N", "N", "N", "N", "N", "N", "N", "Al", "Al", "Al", "Al", "Al", "Al", "Al", "Al", "Al", "Al", "Al", "Al", "H", "H", "H", "H", "H", "H", "H", "H", "H", "N", "N", "N", "N", "N", "N", "N", "N", "N", "N", "N", "N", "Al", "Al", "Al", "Al", "Al", "Al", "Al", "Al", "Al", "Al", "Al", "Al", "N", "N", "N", "N", "N", "N", "N", "N", "N", "N", "N", "N", "Al", "Al", "Al", "Al", "Al", "Al", "Al", "Al", "Al", "Al", "Al", "Al", "N", "H", "N", "H", "N", "H", "H", "N", "H", "H", "N", "H", "H", "H", "N", "H", "N", "H", "H", "H", "N", "H", "H", "N", "H", "H", "H", "H", "H", "N", "H", "H", "H", "N", "H", "H", "Cl"], "positions": [[-0.896, 4.656, 3.023], [-0.897, 7.76, 3.023], [-3.583, 9.31, 3.023], [1.793, 3.106, 3.022], [1.793, 6.206, 3.022], [4.48, 1.552, 3.023], [4.478, 4.656, 3.022], [4.48, 7.759, 3.023], [7.169, 0.002, 3.022], [7.169, 3.103, 3.022], [-3.583, 6.209, 3.023], [9.854, 1.552, 3.022], [-1.755, 6.144, 3.587], [3.621, 0.063, 3.587], [0.896, 1.552, 3.617], [0.823, 4.656, 3.587], [0.896, 7.76, 3.617], [3.62, 3.04, 3.587], [3.62, 6.271, 3.587], [3.621, 9.248, 3.587], [6.199, 1.552, 3.587], [6.272, 4.656, 3.617], [6.199, 7.759, 3.587], [-1.755, 3.167, 3.587], [-1.792, 6.208, 5.482], [3.584, 0.0, 5.482], [0.896, 1.552, 5.482], [0.896, 4.656, 5.482], [0.896, 7.759, 5.482], [3.584, 3.104, 5.482], [3.584, 6.208, 5.482], [8.96, 0.0, 5.482], [6.272, 1.552, 5.482], [6.272, 4.656, 5.482], [-4.48, 7.759, 5.482], [-1.792, 3.104, 5.482], [-0.896, 4.656, 6.07], [-0.896, 7.759, 6.07], [1.792, 0.0, 6.07], [1.792, 3.104, 6.07], [1.792, 6.208, 6.07], [4.48, 1.552, 6.07], [4.48, 4.656, 6.07], [4.48, 7.759, 6.07], [7.168, 0.0, 6.07], [7.168, 3.104, 6.07], [-3.584, 6.208, 6.07], [-0.896, 1.552, 6.07], [-0.885, 7.759, 2.0], [1.787, 0.009, 2.0], [1.786, 3.095, 2.0], [1.787, 6.216, 2.0], [4.49, 4.656, 2.0], [1.787, 9.303, 2.0], [7.163, 3.113, 2.0], [7.163, 6.199, 2.0], [-0.886, 1.552, 2.0], [-0.894, 4.655, 7.96], [-0.891, 7.76, 7.953], [1.791, 0.005, 7.952], [1.788, 3.101, 7.957], [1.79, 6.211, 7.965], [4.478, 1.553, 7.959], [4.482, 4.657, 7.956], [4.481, 7.758, 7.962], [1.789, 9.306, 7.952], [7.165, 3.108, 7.949], [7.166, 6.204, 7.951], [-0.891, 1.549, 7.952], [-1.794, 6.212, 8.562], [-1.794, 9.307, 8.564], [0.896, 1.55, 8.585], [0.898, 4.652, 8.566], [0.892, 7.765, 8.582], [3.579, 3.108, 8.567], [3.588, 6.204, 8.565], [8.956, 0.004, 8.564], [6.276, 1.553, 8.558], [6.273, 4.656, 8.58], [-4.472, 7.761, 8.563], [8.957, 3.097, 8.557], [-1.792, 6.212, 10.442], [-1.789, 9.308, 10.447], [0.897, 1.55, 10.464], [0.897, 4.661, 10.468], [0.893, 7.758, 10.474], [3.575, 3.108, 10.452], [3.584, 6.207, 10.467], [3.578, 9.311, 10.446], [6.278, 1.55, 10.433], [6.27, 4.657, 10.457], [-4.469, 7.764, 10.444], [-1.793, 3.095, 10.435], [-0.913, 4.651, 10.988], [-0.905, 7.763, 11.091], [1.801, 0.008, 11.08], [1.785, 3.096, 11.097], [1.792, 6.213, 11.01], [4.487, 1.554, 10.982], [4.489, 4.641, 11.091], [4.491, 7.769, 10.994], [7.167, 0.007, 11.09], [7.169, 3.105, 11.07], [7.164, 6.204, 11.075], [9.854, 1.547, 11.076], [-1.011, 4.603, 12.923], [-1.89, 4.081, 13.167], [-0.982, 7.732, 12.934], [-0.171, 7.471, 13.479], [1.891, 0.097, 12.94], [-3.413, 8.504, 13.398], [1.05, 0.509, 13.341], [1.645, 3.083, 12.937], [1.984, 2.258, 13.421], [1.916, 3.896, 13.474], [4.52, 1.585, 12.917], [4.547, 2.578, 13.216], [3.66, 1.119, 13.254], [5.371, 1.093, 13.24], [4.563, 4.538, 12.939], [5.182, 5.218, 13.376], [4.604, 7.811, 12.929], [3.809, 7.356, 13.382], [5.487, 7.321, 13.196], [4.631, 8.816, 13.207], [7.094, 6.252, 12.936], [7.133, 5.33, 13.365], [-2.813, 6.72, 13.277], [9.891, 1.458, 12.936], [-0.075, 2.037, 13.248], [9.086, 1.867, 13.405], [-1.472, 8.465, 13.432], [-0.19, 4.106, 13.291], [3.676, 4.629, 13.42], [7.237, 3.146, 12.93], [6.378, 3.564, 13.291], [7.217, 2.196, 13.306], [-1.051, 5.553, 13.307], [7.143, 0.095, 12.94], [6.75, -0.714, 13.404], [8.038, 0.262, 13.391], [1.778, 6.2, 13.262]], "held_atoms": [0, 1, 2, 3, 4, 5, 6, 7, 8, 9, 10, 11, 12, 13, 14, 15, 16, 17, 18, 19, 20, 21, 22, 23, 24, 25, 26, 27, 28, 29, 30, 31, 32, 33, 34, 35, 36, 37, 38, 39, 40, 41, 42, 43, 44, 45, 46, 47, 48, 49, 50, 51, 52, 53, 54, 55, 56], "kicked_atoms": [97, 141], "direction_of_the_kick": [0, 0, 1], "moves_of_over_0.2_Å_by_the_end_of_the_trial_at_23.03_eV": {"N 89": [-0.02, -0.13, 0.17], "Al 97": [1.05, 0.8, 5.5], "Al 101": [0.08, -0.25, 0.04], "Al 102": [-0.08, -0.09, 0.2], "N 107": [0.2, -0.28, -0.1], "H 108": [0.37, -0.19, -0.44], "N 112": [-0.16, 0.34, -0.02], "H 113": [-0.21, 0.59, 0.28], "H 114": [0.09, 0.41, -0.44], "N 115": [-0.12, -0.11, 0.24], "H 116": [-0.06, -0.22, 0.42], "H 117": [-0.18, -0.14, 0.1], "H 118": [-0.17, -0.21, 0.17], "N 119": [-0.35, 0.43, 0.04], "H 120": [-0.19, 0.33, -0.09], "H 122": [-0.15, -0.02, -0.28], "H 129": [-0.14, 0.03, 0.17], "H 130": [-0.11, -0.11, 0.17], "H 131": [0.31, -0.44, 0.15], "H 133": [0.39, -0.33, 0.3], "N 134": [-0.23, -0.08, 0.25], "H 135": [-0.11, 0.07, 0.29], "H 136": [-0.2, -0.01, 0.38], "N 138": [0.09, -0.41, -0.01], "H 139": [-0.24, -0.01, 0.1], "H 140": [-0.09, -0.19, 0.14], "Cl 141": [0.05, 0.05, 7.13]}}, "notes_on_the_results": {"doubts": ["A kick of 13.95 eV already tears Cl off the Al, which stays. So the kick that the Al needs doesn't show how strongly it's held."]}, "run_times": ["r²SCAN relaxation in VASP (142 atoms): 244 s on 32 vCPUs (AMD EPYC).", "single point in VASP (r²SCAN), 8 runs (140 to 142 atoms): 64 to 594 s each on 32 vCPUs (AMD EPYC, Intel Xeon).", "single points of a free atom or molecule in VASP, in several spin states (r²SCAN), 5 runs (1 to 2 atoms): 30 to 74 s each on 16 vCPUs (AMD EPYC, Intel Xeon).", "a leg of a r²SCAN trajectory in VASP, 18 runs (142 atoms): 815 to 9,613 s each on 32 vCPUs (AMD EPYC, Intel Xeon).", "single points in VASP (r²SCAN, r²SCAN+rVV10, PBEsol, RPBE), 2 runs (140 to 142 atoms): 86 to 210 s each on 32 vCPUs (Intel Xeon).", "single points of a free atom or molecule in VASP, in several spin states (r²SCAN, r²SCAN+rVV10, PBEsol, RPBE) (2 atoms): 53 s on 16 vCPUs (Intel Xeon).", "r²SCAN single point in VASP, with Bader's charges by critic2 (142 atoms): 120 s on 32 vCPUs (AMD EPYC).", "single points in VASP (r²SCAN, HSE06), 2 runs (140 to 142 atoms): 485 to 889 s each on 32 vCPUs (Intel Xeon).", "single points of a free atom or molecule in VASP, in several spin states (r²SCAN, HSE06) (2 atoms): 58 s on 16 vCPUs (AMD EPYC)."]}